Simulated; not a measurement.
{"formula": "Sr2CrWO6", "space_group": "P2_1/c", "property": "refractive index and optical absorption", "method": {"name": "r²SCAN+U by independent particles, moved to HSE06's gap, without excitons, local fields, phonons or spin–orbit coupling", "program": "dft", "known_error": "We have no test on magnets, and in our tests on 54 other crystals with direct gaps over 1.2 eV, it missed the refractive index measured below the gap by 3% on average."}, "notes": ["Those differ slightly, which adds to the error of any difference between the runs, and can by itself fail a check.", "In a magnet one shift for all transitions is crude, and those within an ion's own shell, which colour many such crystals, are missing. If p, d or f levels of W form a band edge, spin–orbit coupling mixes them, which can brighten a weak or forbidden transition, though not one that parity forbids, and can shrink the spread between polarisations.", "Spin–orbit coupling, which is left out, may change the gap and this spectrum.", "The onsets share the error of HSE06's gap. In our tests on 44 magnetic insulators of 3d metals, HSE06 missed the measured gap, mostly an edge of absorption, by 0.7 eV on average, and was usually too wide.", "Coordinates of k are in the reciprocal axes of the conventional cell.", "The remaining notes are on the crystal's structure and ground state.", "The gap in r²SCAN+U may be too narrow, but a U on Mo or W can also open a gap in a crystal that is really a metal.", "The magnetic orders were compared without spin–orbit coupling, which is strong on W, and can change which is lowest.", "r²SCAN+U can choose the wrong magnetic order, or give one to a crystal that really has none."], "caution": "Some of these results are doubtful; see the notes after them.", "values": {"refractive_index_at_long_wavelengths": 2.48, "electronic_permittivity": 6.17, "refractive_index_at_589_nm": 2.0, "refractive_index_at_589_nm_by_polarisation": {"perpendicular to the ab plane": 1.79, "along a": 2.08, "along b": 2.1}, "birefringence_at_long_wavelengths": 0.142, "birefringence_at_589_nm": 0.306, "abbe_number": null, "onset_of_direct_absorption_at_1_per_μm_eV": 1.39, "onset_above_band_gap_eV": 0.97, "onset_of_direct_absorption_at_10_per_μm_eV": 1.48, "direct_absorption_at_589_nm_per_μm": 0.82, "efficiency_of_an_ideal_solar_cell_0.5_μm_thick_by_direct_absorption_percent": 4.7}, "structure": {"cell": {"a": 5.555, "b": 5.527, "c": 9.682, "beta": 125.27}, "sites": [["Sr", "4e", 0.2493, 0.0064, 0.7488], ["Cr", "2a", 0, 0, 0], ["W", "2d", 0.5, 0, 0.5], ["O", "4e", 0.2136, -0.0001, 0.2489], ["O", "4e", 0.256, 0.7407, 0.0193], ["O", "4e", 0.2839, 0.2448, 0.017]], "relaxed_in": "r²SCAN+U (U = 1 eV on Cr and 3 eV on W)", "starting_structure": "a calculated one from the Alexandria database"}, "ground_state": {"method": "r²SCAN+U", "program": "dft", "energy_above_hull_meV_per_atom": 13, "magnetic_order": "ferrimagnetic"}, "notes_on_the_results": {"notes": ["Every transition is moved down by 0.09 eV, which makes the least direct gap 0.69 eV, as in HSE06. The band gap in HSE06 is 0.42 eV, and without phonons nothing is absorbed between the two.", "The transition across r²SCAN+U's least direct gap, at a point near k = (0.04, 0, −0.47), is weak: its Kane energy 2|p|²/m is 0.03 eV, as a mean over polarisations. The first transition at that point whose mean Kane energy is 1 eV or more lies 3.05 eV higher.", "Direct absorption that is under 1 per μm, but can still matter in a thick piece, begins at the least direct gap of 0.69 eV.", "Some polarisation reaches 1 per μm at 1.35 eV, and at 1.45 eV all of them do, a spread of 0.11 eV. The first polarisation lies at 51° from c and the last along a, 74° apart.", "Up to 8 eV, the mean ε₂, smoothed, has 5 peaks, of which the lowest in energy and the most prominent are 7.0 at 1.6 eV, 3.0 at 3.8 eV, 4.9 at 4.9 eV and 6.0 at 5.9 eV.", "Light of 589 nm lies above the direct gap, so the index there is the real part of a complex one, which we haven't tested and which can change fast with the wavelength. The mean index rises by 0.6858 from 656 to 486 nm, for an Abbe number of 1.5, which doesn't count, since the crystal absorbs at or near those wavelengths.", "Sunlight (AM1.5G) offers 66.8 mA/cm² above the band gap of 0.42 eV, of which a film 500 nm thick on a mirror, with no reflection at its front, absorbs 32.1 by direct transitions. With only the radiative loss of a perfect absorber with that gap, a film's efficiency would be 4.7%.", "Where absorption is strong near so narrow a direct gap, a small error in that gap changes the index greatly, even at long wavelengths. So the index, the permittivity and any birefringence may be far off.", "HSE06 can hold up moments and open a false gap in a compound of a 4d or 5d metal that is really a metal, as many ruthenates and molybdates are.", "The remaining notes are on the crystal's structure and ground state.", "The lowest calculated mixture of competing phases rests on the fitted energy of W, with which that metal's compounds are usually off by 0.1 eV for each of its atoms, and seldom by over 0.3. Alloys and other metal-rich compounds of W are left out in r²SCAN+U, and one of them might lower the mixture."]}, "run_times": {"this_property": ["HSE06 single point with band energies (20 atoms, 32 k-points, bands at 1 k-point, spin-polarised): 76 s on 16 vCPUs (AMD EPYC).", "PBEsol+U single point, 2 runs (20 atoms, 12 k-points, spin-polarised): 11 to 12 s each on 4 vCPUs (AMD EPYC).", "PBEsol+U search for the lowest filling of the orbitals (20 atoms, 12 k-points, spin-polarised, light settings): 71 s on 4 vCPUs (AMD EPYC).", "HSE06 single point with band energies (20 atoms, 32 k-points, bands at 1 k-point, spin-polarised): 3.0 min on 16 vCPUs (AMD EPYC).", "r²SCAN+U single point with independent-particle optics, 2 runs (20 atoms, 150 k-points, spin-polarised): 67 s (1 k-point for the optics, 66 empty bands) and 30 min (95 empty bands) on 16 vCPUs (AMD EPYC).", "Together these used 9.5 vCPU-hours."]}}